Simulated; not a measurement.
{"formula": "NiScTeO6", "space_group": "P4_2nm", "property": "a calculation that gave no result", "of": {"calculation": "magnetocrystalline anisotropy", "settings": {"functional": "r2SCAN", "self-consistent": false}}, "method": {"name": "magnetocrystalline anisotropy, for the crystal as relaxed in r²SCAN+U (U = 2.4 eV on Ni)", "program": "dft"}, "notes": ["The remaining notes are on the crystal's structure and ground state.", "In our tests on oxides, the gap in r²SCAN with a U missed measured ones by 0.5 eV on average, and was about as often too wide as too narrow.", "r²SCAN+U can choose the wrong magnetic order, or give one to a crystal that really has none."], "caution": "The crystal's structure or ground state is in some doubt; see the notes after the results.", "structure": {"cell": {"a": 4.691, "c": 9.043}, "sites": [["Ni", "2a", 0, 0, 0], ["Sc", "2a", 0, 0, 0.3303], ["Te", "2a", 0, 0, 0.6648], ["O", "4c", 0.1815, 0.1815, 0.8337], ["O", "4c", 0.1949, 0.1949, 0.5119], ["O", "4c", 0.2046, 0.2046, 0.1621]], "relaxed_in": "r²SCAN+U (U = 2.4 eV on Ni)", "starting_structure": "a calculated one from the Alexandria database"}, "ground_state": {"method": "r²SCAN+U", "program": "dft", "energy_above_hull_meV_per_atom": 93, "magnetic_order": "antiferromagnetic"}, "notes_on_the_results": {"notes": ["The anisotropy is not settled, since second variation couldn't be solved, and self-consistent runs alone aren't made for an order of so low a symmetry. The finest k-mesh has 54 points, with a smearing of 0.05 eV.", "The remaining notes are on the crystal's structure and ground state.", "In its magnetic order, a distortion strains the crystal by up to 0.9% and shifts atoms by up to 0.05 Å, which is averaged out in the structure that is given.", "The ground state's band edges weren't searched for again with spin–orbit coupling, so its gap with that may be too wide."]}, "run_times": {"this_calculation": ["r²SCAN single point with force-theorem magnetic anisotropy, stopped by an error (36 atoms, 54 k-points, spin-polarised): 3.0 min on 16 vCPUs (AMD EPYC).", "r²SCAN single point (36 atoms, 54 k-points, spin-polarised): 65 s on 16 vCPUs (Intel Xeon).", "pymatgen, Ewald sums of magnetic dipoles: 1 s on 4 vCPUs (AMD EPYC).", "Together these used 65 vCPU-minutes."]}}